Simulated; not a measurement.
{"material": "amorphous SiO₂/largely crystalline HfO₂ with an oxide layer of 75% Ca and 25% Mg", "family": "dipole layers between amorphous silica and largely crystalline hafnia", "design": {"dopant": "Ca", "codopant": "Mg", "share": 25}, "added_cations_1e14_per_cm2": {"Ca": 5.44, "Mg": 1.81}, "method": "Learned potentials made this structure. NEP89 quenched the two films, and PET-MAD relaxed them, and then, with every mass set to 25 u, melted the middle of the stack at 5000 K, held it at 3200 K for 4.5 ps, cooled it to 1400 K in 9 ps and then to 100 K, and relaxed it. r²SCAN at 500 eV (PAW, Γ point, dipole correction) then relaxed it for up to 12 steps, towards 0.12 eV/Å. Atoms tagged 0 stayed where the potentials put them, and those tagged 2 moved as one body. The undoped stacks' and crystalline oxides' values were calculated beforehand in the DFT code, with the same PAW files. A threshold shift is the vacuum step of a blank, which is the same stack with a layer of HfO₂, less this stack's.", "check_against_measurements": "This method missed its check: for six elements, differences between mean shifts were 0.32 V off, where 0.25 was allowed and predicting no change gives 0.44. That supports a large change's direction, and not its size. The other quantities are unchecked. No measured shift was compared for Ca.", "limits": "There is no silicon channel, gate metal or fixed charge, and the layer was put at the interface by hand. The potentials have no explicit long-range electrostatics. PET-MAD's energies favour large dipoles more than r²SCAN's do, so it probably exaggerates differences between layers. The slab's free faces can set its gap. The melt's height is fixed by an assumed volume for each oxide, which the added thickness mostly repeats.", "note": "This is one small glass. Its step scatters from glass to glass by 0.6 to 1.2 V, depending on the layer, so only the mean of many is a prediction. A state's shares are as the DFT code divides it among the atoms, and another division would give other shares.", "zero_of_the_shifts": "The blank only adds HfO₂ to HfO₂, which should shift nothing, yet its vacuum step lies 0.26 ± 0.05 V from that of the stack with no layer, for an unknown cause. So the zero of these shifts is unsure by about that much, and those from the blank were mostly more negative than the measured ones.", "threshold_shift_of_all_cells_V": {"mean": -0.756, "standard_error": 0.079, "cells": 127, "mean_from_the_stack_with_no_layer": -0.495}, "r2SCAN": {"vacuum_step_hafnia_less_silica_eV": -0.003, "slab_gap_eV": 3.691, "highest_filled_state_shares": {"O": 0.96, "Si": 0.0, "Hf": 0.04, "Mg": 0.0, "Ca": 0.0}, "lowest_empty_state_shares": {"O": 0.65, "Si": 0.18, "Hf": 0.02, "Mg": 0.02, "Ca": 0.14}, "threshold_shift_V": -1.822, "largest_force_left_eV_per_angstrom": 0.041, "dopants": {"Ca": {"effective_coordination_number": 4.54, "oxygen_bond_angstrom": 2.36, "share_of_its_oxygens_on_Si": 0.44, "share_of_its_oxygens_on_Hf": 0.64}, "Mg": {"effective_coordination_number": 3.95, "oxygen_bond_angstrom": 1.958, "share_of_its_oxygens_on_Si": 0.5, "share_of_its_oxygens_on_Hf": 0.62}}, "Si_O_Si_bridges": 43, "oxygens_on_one_Si": 10, "O_O_bonds": 0}, "structure_from_the_learned_potentials": {"cell_angstrom": [10.5, 10.5, 28.0], "elements": "O Si O O O O O O Si Si O O O Si O O O Si O O Si O O O Si Si O Si Si Si Si O O O O O O Si Si O Si O Si O O O O O Si Si O O O Si O O O Si O O Si O Si O O Si Si O O O O O Hf O O O Hf O O O O O O O O O Hf O Hf O O O O O O O Hf O O O O O Hf O Hf O O O Hf O Hf Hf Hf O O O Hf O Hf Hf O O O Hf Hf O Hf O Hf O O Hf O O O Hf O Hf Hf Hf O Hf O O Mg O Ca Mg O O O Ca O Ca Ca O O Ca Ca O", "tags": "1100001100011111010100011011000110001000100101011100010010010101011010002121112222112222121221221112211112122222121211112112212221221111121221111111111111111111", "positions_angstrom": [[1.44, 4.459, 11.338], [0.7, 1.278, 9.103], [7.84, 9.416, 5.486], [8.157, 5.403, 7.276], [1.144, 0.239, 5.733], [3.814, 4.537, 5.474], [6.333, 8.472, 9.999], [6.367, 0.755, 9.682], [5.002, 1.686, 6.009], [2.759, 5.348, 6.436], [5.724, 2.92, 5.263], [3.418, 4.857, 13.575], [4.104, 9.813, 9.881], [2.697, 9.886, 10.786], [7.744, 6.396, 10.902], [5.384, 6.894, 12.025], [7.448, 3.324, 8.784], [8.881, 5.924, 12.026], [1.737, 1.59, 7.855], [8.766, 1.15, 11.923], [8.158, 5.497, 5.648], [0.932, 2.723, 5.535], [3.029, 6.828, 5.855], [9.642, 4.868, 9.518], [0.229, 8.275, 11.281], [9.995, 9.21, 8.539], [9.844, 8.563, 9.973], [0.023, 4.031, 10.67], [6.322, 9.556, 6.052], [4.019, 7.942, 6.47], [8.679, 4.283, 8.326], [5.366, 5.849, 9.793], [1.835, 8.467, 10.972], [1.177, 5.092, 6.335], [6.14, 9.698, 7.67], [0.122, 8.522, 5.49], [0.638, 0.987, 13.381], [4.744, 5.787, 8.332], [5.435, 4.437, 5.717], [9.903, 0.354, 8.588], [6.24, 6.988, 10.692], [5.652, 0.36, 5.392], [0.051, 3.935, 6.113], [9.416, 4.356, 11.904], [9.838, 3.474, 7.508], [5.302, 2.989, 10.245], [8.956, 8.503, 7.526], [1.631, 0.392, 10.108], [9.714, 0.345, 12.874], [6.092, 2.333, 9.0], [4.578, 7.365, 7.907], [5.369, 8.294, 5.639], [9.338, 4.465, 5.159], [7.228, 10.33, 14.595], [8.583, 6.984, 5.248], [2.973, 9.179, 6.38], [0.191, 2.545, 9.986], [1.333, 9.26, 6.337], [5.412, 1.902, 7.554], [2.848, 1.318, 14.634], [9.041, 8.372, 5.904], [6.225, 0.977, 14.058], [1.845, 1.586, 6.236], [10.256, 6.818, 11.784], [5.596, 4.886, 7.28], [2.08, 0.186, 13.73], [5.682, 9.784, 9.26], [3.397, 1.702, 5.826], [10.211, 9.314, 12.429], [3.217, 5.222, 8.019], [0.969, 8.95, 7.894], [6.674, 5.241, 5.019], [6.504, 7.744, 22.555], [1.725, 9.426, 14.663], [10.46, 6.005, 22.928], [3.8, 5.931, 19.342], [0.284, 0.827, 18.776], [9.402, 2.308, 19.346], [2.402, 9.502, 22.976], [5.207, 9.493, 22.925], [2.72, 4.246, 21.152], [0.001, 4.257, 20.965], [6.968, 8.444, 18.278], [3.895, 2.709, 19.313], [2.403, 5.996, 22.97], [7.976, 0.747, 21.164], [6.502, 0.744, 22.552], [7.648, 9.498, 22.981], [9.903, 4.23, 18.682], [0.007, 0.748, 20.968], [2.747, 5.514, 16.466], [10.452, 2.509, 22.919], [2.726, 0.746, 21.16], [4.207, 10.497, 16.637], [5.257, 7.738, 20.967], [7.979, 7.751, 21.171], [5.193, 7.458, 18.94], [8.244, 6.182, 13.467], [0.958, 3.768, 15.103], [5.25, 4.243, 20.959], [2.396, 2.5, 22.97], [10.239, 1.101, 16.855], [4.101, 0.723, 18.534], [4.219, 9.393, 19.33], [2.89, 4.335, 18.249], [0.009, 7.762, 20.976], [3.272, 2.814, 16.599], [7.973, 4.252, 21.158], [3.841, 5.995, 21.442], [7.644, 2.498, 22.97], [9.091, 6.001, 21.455], [1.253, 4.25, 22.548], [6.421, 8.246, 16.305], [5.256, 0.74, 20.964], [4.617, 7.791, 17.05], [5.206, 5.989, 22.92], [9.031, 7.793, 18.228], [4.897, 4.603, 17.379], [0.759, 5.778, 16.292], [4.372, 5.008, 15.328], [5.201, 2.496, 22.917], [0.249, 7.7, 16.991], [6.503, 5.969, 19.058], [1.258, 7.751, 22.558], [1.253, 0.75, 22.553], [7.707, 3.667, 18.042], [3.842, 9.497, 21.447], [7.648, 5.994, 22.979], [9.086, 2.502, 21.445], [9.186, 6.094, 19.283], [10.458, 9.509, 22.939], [3.837, 2.497, 21.441], [8.213, 7.31, 16.376], [5.676, 1.793, 17.594], [9.492, 9.672, 19.018], [4.798, 1.723, 15.706], [1.158, 2.874, 18.095], [6.498, 4.245, 22.547], [1.37, 2.193, 16.083], [9.095, 9.501, 21.459], [2.727, 7.749, 21.163], [5.996, 4.116, 18.896], [2.938, 10.406, 12.326], [1.134, 5.322, 18.411], [1.404, 4.843, 13.434], [5.644, 3.477, 15.057], [7.871, 1.309, 17.774], [6.518, 7.043, 13.53], [9.641, 4.732, 16.766], [2.112, 0.297, 18.22], [0.705, 6.402, 14.441], [3.834, 4.724, 11.404], [7.161, 10.245, 16.211], [6.693, 1.74, 11.894], [10.095, 8.266, 14.722], [6.698, 8.83, 14.235], [8.822, 10.426, 14.213], [2.568, 8.892, 16.758], [7.601, 4.958, 15.951], [5.842, 6.383, 15.198]]}, "structure_after_r2SCAN": {"cell_angstrom": [10.5, 10.5, 28.0], "elements": "O Si O O O O O O Si Si O O O Si O O O Si O O Si O O O Si Si O Si Si Si Si O O O O O O Si Si O Si O Si O O O O O Si Si O O O Si O O O Si O O Si O Si O O Si Si O O O O O Hf O O O Hf O O O O O O O O O Hf O Hf O O O O O O O Hf O O O O O Hf O Hf O O O Hf O Hf Hf Hf O O O Hf O Hf Hf O O O Hf Hf O Hf O Hf O O Hf O O O Hf O Hf Hf Hf O Hf O O Mg O Ca Mg O O O Ca O Ca Ca O O Ca Ca O", "tags": "1100001100011111010100011011000110001000100101011100010010010101011010002121112222112222121221221112211112122222121211112112212221221111121221111111111111111111", "positions_angstrom": [[1.476, 4.436, 11.266], [0.718, 1.243, 9.103], [7.84, 9.416, 5.486], [8.157, 5.403, 7.276], [1.144, 0.239, 5.733], [3.814, 4.537, 5.474], [6.387, 8.458, 9.967], [6.402, 0.75, 9.669], [5.002, 1.686, 6.009], [2.759, 5.348, 6.436], [5.724, 2.92, 5.263], [3.569, 4.778, 13.423], [4.126, 9.768, 9.764], [2.739, 9.791, 10.682], [7.771, 6.358, 10.877], [5.417, 6.905, 11.983], [7.448, 3.324, 8.784], [8.938, 5.844, 11.956], [1.737, 1.59, 7.855], [8.979, 1.057, 11.774], [8.158, 5.497, 5.648], [0.932, 2.723, 5.535], [3.029, 6.828, 5.855], [9.675, 4.87, 9.483], [0.3, 8.181, 11.2], [9.995, 9.21, 8.539], [9.844, 8.539, 9.957], [0.062, 4.003, 10.617], [6.322, 9.556, 6.052], [4.019, 7.942, 6.47], [8.679, 4.283, 8.326], [5.416, 5.833, 9.762], [1.886, 8.362, 10.801], [1.177, 5.092, 6.335], [6.14, 9.698, 7.67], [0.122, 8.522, 5.49], [0.836, 0.923, 13.247], [4.744, 5.787, 8.332], [5.435, 4.437, 5.717], [9.903, 0.354, 8.588], [6.273, 6.977, 10.66], [5.652, 0.36, 5.392], [0.051, 3.935, 6.113], [9.412, 4.256, 11.813], [9.838, 3.474, 7.508], [5.32, 2.982, 10.226], [8.956, 8.503, 7.526], [1.655, 0.335, 10.077], [9.912, 0.274, 12.761], [6.102, 2.307, 8.999], [4.578, 7.365, 7.907], [5.369, 8.294, 5.639], [9.338, 4.465, 5.159], [7.435, 10.277, 14.426], [8.583, 6.984, 5.248], [2.973, 9.179, 6.38], [0.225, 2.524, 9.946], [1.333, 9.26, 6.337], [5.412, 1.902, 7.554], [3.078, 1.244, 14.435], [9.041, 8.372, 5.904], [6.446, 0.92, 13.869], [1.845, 1.586, 6.236], [10.305, 6.722, 11.671], [5.596, 4.886, 7.28], [2.258, 0.102, 13.612], [5.721, 9.774, 9.258], [3.397, 1.702, 5.826], [10.387, 9.221, 12.374], [3.217, 5.222, 8.019], [0.969, 8.95, 7.894], [6.674, 5.241, 5.019], [6.773, 7.629, 22.329], [1.891, 9.384, 14.581], [10.73, 5.891, 22.702], [4.078, 5.797, 19.109], [0.52, 0.722, 18.568], [9.641, 2.189, 19.128], [2.671, 9.387, 22.75], [5.476, 9.378, 22.699], [2.99, 4.131, 20.926], [0.27, 4.142, 20.739], [7.183, 8.384, 18.098], [4.132, 2.607, 19.09], [2.672, 5.881, 22.744], [8.246, 0.632, 20.938], [6.772, 0.63, 22.326], [7.918, 9.383, 22.755], [10.119, 4.119, 18.468], [0.277, 0.634, 20.742], [2.979, 5.454, 16.275], [10.722, 2.394, 22.693], [2.996, 0.632, 20.934], [4.46, 10.418, 16.424], [5.527, 7.624, 20.741], [8.248, 7.636, 20.945], [5.428, 7.358, 18.726], [8.333, 6.043, 13.411], [1.154, 3.68, 14.953], [5.519, 4.128, 20.733], [2.666, 2.386, 22.744], [10.444, 0.99, 16.655], [4.34, 0.628, 18.322], [4.42, 9.288, 19.099], [3.124, 4.229, 18.037], [0.278, 7.648, 20.75], [3.484, 2.743, 16.38], [8.242, 4.138, 20.932], [4.11, 5.881, 21.216], [7.913, 2.383, 22.744], [9.36, 5.886, 21.229], [1.522, 4.135, 22.322], [6.642, 8.205, 16.135], [5.525, 0.625, 20.738], [4.84, 7.727, 16.86], [5.475, 5.874, 22.694], [9.241, 7.695, 18.071], [5.141, 4.464, 17.13], [0.984, 5.723, 16.147], [4.596, 4.933, 15.144], [5.471, 2.382, 22.691], [0.475, 7.622, 16.867], [6.758, 5.873, 18.727], [1.528, 7.636, 22.332], [1.523, 0.635, 22.327], [7.952, 3.549, 17.84], [4.112, 9.382, 21.221], [7.918, 5.88, 22.753], [9.356, 2.387, 21.219], [9.425, 5.977, 19.076], [10.728, 9.394, 22.713], [4.106, 2.382, 21.215], [8.45, 7.288, 16.189], [5.908, 1.731, 17.39], [9.713, 9.573, 18.824], [5.02, 1.675, 15.52], [1.376, 2.766, 17.884], [6.768, 4.131, 22.321], [1.574, 2.089, 15.896], [9.364, 9.387, 21.233], [2.997, 7.634, 20.937], [6.234, 4.015, 18.666], [3.056, 10.248, 12.207], [1.368, 5.204, 18.213], [1.578, 4.801, 13.344], [5.856, 3.404, 14.76], [8.098, 1.194, 17.619], [6.656, 7.004, 13.403], [9.85, 4.692, 16.573], [2.35, 0.238, 17.965], [0.875, 6.372, 14.296], [3.892, 4.589, 11.302], [7.352, 10.198, 16.037], [6.99, 1.909, 11.892], [10.286, 8.242, 14.685], [6.935, 8.78, 14.05], [9.033, 10.41, 14.106], [2.811, 8.811, 16.629], [7.832, 4.926, 15.75], [6.037, 6.328, 15.062]]}, "run_times": ["melt and quench of 2 cells with the learned potential PET-MAD, 64 runs (160 atoms): 1,933 to 5,438 s each on 4 vCPUs (AMD EPYC, Intel Xeon).", "r²SCAN relaxation, 127 runs (160 atoms): 93 to 488 s each on 16 vCPUs (AMD EPYC, Intel Xeon).", "HSE06 single point, 4 runs (160 atoms): 426 to 916 s each on 16 vCPUs (AMD EPYC, Intel Xeon)."]}